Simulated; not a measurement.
{"formula": "Ca2Pt4ZnSn3", "space_group": "P-4m2", "property": "relaxed structure and formation energy", "method": {"name": "r²SCAN", "program": "our DFT code", "known_error": "On alloys and other crystals with few anions or none in our tests, it missed measured formation enthalpies by 0.05 eV per atom and volumes by 1.5% on average. Its competing phases and elements may have used any of our builds. Put on one zero, their energies agreed within 0.13 meV per atom in nine of ten, but about one magnetic run in fifty ended in another state."}, "notes": ["The values with spin–orbit coupling rest on a further run, with no atom moved. All the others leave it out. In our tests on six compounds, our DFT code and VASP differed by 0.01 eV per atom on average in the coupling's effect on the formation energy.", "The hull is built from a list of measured and predicted phases of these elements, in the same method. Most of those were relaxed by a learned potential and then loosely by DFT, which in a few left the potential's cell as it was.", "In our tests the cohesive energies of 22 transition metals missed by 0.4 eV per atom on average, and a compound carries its elements' errors in proportion.", "The states at the Fermi level are averaged over about 0.1 eV.", "A label such as Pt1 counts that element's sites, in the structure's order.", "The formation energy is relative to fcc Ca, fcc Pt, hcp Zn and grey Sn.", "Our list of phases has no other structure of this formula, so none was compared.", "r²SCAN puts grey tin, the reference for Sn, about 0.1 eV per atom too far below white tin, the metal (against the real difference in Mehl et al., arXiv:2010.07168). So a metal's formation energy can be about 0.1 eV too high for each Sn atom, as our fit to measured intermetallics also finds, with a wide scatter. That changes its energy above the hull only where elemental Sn is a competing phase."], "caution": "Some of these results are doubtful; see the notes after them.", "values": {"formation_energy_eV_per_atom": -0.781, "energy_above_hull_meV_per_atom": 67, "cohesive_energy_eV_per_atom": 4.6, "band_gap_eV": 0.0, "states_at_fermi_level_per_eV_per_atom": 0.54, "unenhanced_sommerfeld_coefficient_mJ_per_K2_per_mol_of_atoms": 1.26, "density_g_per_cm3": 10.0, "volume_Å3_per_atom": 21.3, "magnetic_order": "none", "formation_energy_with_spin_orbit_eV_per_atom": -0.753, "band_gap_with_spin_orbit_eV": 0.0, "states_at_fermi_level_with_spin_orbit_per_eV_per_atom": 0.55, "dimensions_of_bonding": 3, "is_polar": false, "nearest_neighbours_Å": {"Pt–Sn": 2.6, "Pt–Zn": 2.64, "Ca–Pt": 3.32}, "neighbours": {"Ca": "8 Pt (4 at 3.32 and 4 at 3.61 Å), 6 Sn (4 at 3.38 and 2 at 3.48 Å) and 2 Zn at 3.48 Å", "Pt1 and Pt2": "4 Sn at 2.65 Å, 4 Pt at 3.09 Å and 4 Ca at 3.61 Å", "Pt3": "3 Sn (1 at 2.60 and 2 at 2.64 Å), 2 Zn at 2.64 Å and 4 Ca at 3.32 Å", "Zn": "4 Pt at 2.64 Å, 4 Sn at 3.09 Å and 4 Ca at 3.48 Å [distorted cuboctahedron]", "Sn1": "4 Pt at 2.64 Å, 4 Zn at 3.09 Å and 4 Ca at 3.48 Å [distorted cuboctahedron]", "Sn2": "5 Pt (1 at 2.60 and 4 at 2.65 Å) and 4 Ca at 3.38 Å"}, "lowest_mixture_of_other_formulas": [{"formula": "CaPtSn", "space_group": "Pnma", "share_of_atoms": 0.6, "formation_energy_eV_per_atom": -1.0, "structure_is_from": "the Materials Project"}, {"formula": "PtSn", "space_group": "P6_3/mmc", "share_of_atoms": 0.2, "formation_energy_eV_per_atom": -0.607, "structure_is_from": "the Materials Project"}, {"formula": "PtZn", "space_group": "P4/mmm", "share_of_atoms": 0.2, "formation_energy_eV_per_atom": -0.632, "structure_is_from": "the Materials Project"}], "energy_above_that_mixture_meV_per_atom": 67}, "structure": {"cell": {"a": 4.366, "c": 11.17}, "sites": [["Ca", "2g", 0, 0.5, 0.2571], ["Pt", "1a", 0, 0, 0], ["Pt", "1b", 0.5, 0.5, 0], ["Pt", "2g", 0, 0.5, 0.6326], ["Zn", "1c", 0.5, 0.5, 0.5], ["Sn", "1d", 0, 0, 0.5], ["Sn", "2g", 0, 0.5, 0.8651]], "relaxed_in": "r²SCAN", "before_relaxation": {"source": "a calculated one from the Alexandria database", "space_group": "P-4m2", "cell": {"a": 4.263, "c": 11.84}, "sites": [["Ca", "2g", 0, 0.5, 0.2628], ["Pt", "1a", 0, 0, 0], ["Pt", "1b", 0.5, 0.5, 0], ["Pt", "2g", 0, 0.5, 0.6392], ["Zn", "1c", 0.5, 0.5, 0.5], ["Sn", "1d", 0, 0, 0.5], ["Sn", "2g", 0, 0.5, 0.8618]]}}, "notes_on_the_results": {"notes": ["DFT reaches this structure both by itself and after a learned potential has taken the relaxation's first steps. No distortion of lower symmetry was looked for, except any that an order of spins or orbitals brings, so the crystal may be unstable against one.", "In a separate calculation of its elastic constants at 0 K, a strain lowered the structure's energy, so it came out mechanically unstable. These values are for it undistorted.", "No lower state came from starting with parallel or opposed spins."]}, "run_times": {"relaxation_and_ground_state": ["The learned potential PET-MAD, first guess at the structure, which DFT may not use (10 atoms): 12 s on 4 vCPUs (Intel Xeon).", "Our DFT code, r²SCAN single point, 9 runs: from 13 s (10 atoms, 144 k-points, light settings) to 65 s (20 atoms, 72 k-points, spin-polarised, light settings) on 4 vCPUs (AMD EPYC), summing to 4.0 min.", "Our DFT code, r²SCAN single point, 2 runs (20 atoms, 72 k-points, spin-polarised, light settings): 16 to 23 s each on 16 vCPUs (AMD EPYC).", "Our DFT code, r²SCAN relaxation, 2 runs (10 atoms): 17 s (192 k-points, 8 steps) and 18 s (384 k-points, 5 steps) on 16 vCPUs (AMD EPYC).", "Our DFT code, r²SCAN relaxation, 2 runs (10 atoms): 25 s (72 k-points, 4 steps) and 31 s (100 k-points, 7 steps) on 4 vCPUs (AMD EPYC).", "Our DFT code, r²SCAN single point with band energies (10 atoms, 200 k-points, bands at 121 k-points): 16 s on 16 vCPUs (AMD EPYC).", "Our DFT code, r²SCAN single point with density of states (10 atoms, 147 k-points, 1,176-point k-mesh for the density of states): 14 s on 16 vCPUs (AMD EPYC).", "Our DFT code, r²SCAN+SOC single point with density of states (10 atoms, 147 k-points, 1,176-point k-mesh for the density of states): 47 s on 16 vCPUs (AMD EPYC).", "Together these used 61 vCPU-minutes."]}}